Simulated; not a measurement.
{"formula": "BaSrCu2O4", "space_group": "P4/mmm", "property": "relaxed structure and formation energy", "method": {"name": "r²SCAN", "program": "dft", "known_error": "On oxides and halides in our tests, it missed measured formation enthalpies by 0.07 eV per atom and volumes by 1% on average. Its competing phases and elements may have used any of our builds. Put on one zero, their energies agreed within 0.13 meV per atom in nine of ten, but about one magnetic run in fifty ended in another state."}, "notes": ["A learned potential took the relaxation's first steps, and DFT finished it. No distortion of lower symmetry was looked for, except any that an order of spins or orbitals brings, so the crystal may be unstable against one.", "The hull is built from a list of measured and predicted phases of these elements, in the same method. Most of those were relaxed by a learned potential and then loosely by DFT, which in a few left the potential's cell as it was.", "In our tests the cohesive energies of 22 transition metals missed by 0.4 eV per atom on average, and a compound carries its elements' errors in proportion.", "The formation energy is relative to bcc Ba, fcc Sr (ferromagnetic in r²SCAN, unlike the real metal; the moments lower that metal by about 8 meV per Sr atom), fcc Cu and O₂ molecules.", "Our list of phases has no other structure of this formula, so none was compared.", "The relaxed crystal is itself among the listed phases, one from the Materials Project.", "Its gap is called direct or indirect in the zone of the magnetic cell, which is twice as large as the crystal's primitive cell and folds its bands.", "r²SCAN can choose the wrong magnetic order, or give one to a crystal that really has none."], "caution": "Some of these results are doubtful; see the notes after them.", "structure": {"cell": {"a": 3.938, "c": 7.266}, "sites": [["Ba", "1a", 0, 0, 0], ["Sr", "1b", 0, 0, 0.5], ["Cu", "2h", 0.5, 0.5, 0.2695], ["O", "4i", 0, 0.5, 0.2662]], "relaxed_in": "r²SCAN", "before_relaxation": {"source": "a calculated one from the Materials Project", "space_group": "P4/mmm", "cell": {"a": 3.984, "c": 7.348}, "sites": [["Ba", "1a", 0, 0, 0], ["Sr", "1b", 0, 0, 0.5], ["Cu", "2h", 0.5, 0.5, 0.2706], ["O", "4i", 0, 0.5, 0.2667]]}}, "values": {"formation_energy_eV_per_atom": -1.867, "energy_above_hull_meV_per_atom": 36, "cohesive_energy_eV_per_atom": 4.74, "band_gap_eV": 0.05, "gap_is_direct": false, "least_direct_gap_eV": 0.79, "density_g_per_cm3": 6.13, "volume_Å3_per_atom": 14.09, "magnetic_order": "antiferromagnetic", "kind_of_order_is_decided_in_this_method": true, "net_moment_μB_per_formula_unit": 0.0, "dimensions_of_bonding": 3, "is_polar": false, "nearest_neighbours_Å": {"Cu–O": 1.97, "Sr–O": 2.6, "Ba–O": 2.76}, "neighbours": {"Ba": "8 O at 2.76 Å [distorted BaO₈ cube]", "Sr": "8 O at 2.60 Å [SrO₈ cube]", "Cu": "4 O at 1.97 Å [CuO₄ square]", "O": "2 Cu at 1.97 Å (179° apart), 2 Sr at 2.60 Å and 2 Ba at 2.76 Å"}, "shortest_distances_of_other_pairs_Å": {"Sr–Cu": 3.25, "Cu–Cu": 3.35, "Ba–Cu": 3.4, "Ba–Sr": 3.63, "Ba–Ba": 3.94, "Sr–Sr": 3.94}, "lowest_mixture_of_other_formulas": [{"formula": "BaCuO2", "space_group": "Cmcm", "share_of_atoms": 0.5, "formation_energy_eV_per_atom": -1.864, "structure_is_from": "the Materials Project"}, {"formula": "SrCuO2", "space_group": "Cmcm", "share_of_atoms": 0.5, "formation_energy_eV_per_atom": -1.941, "structure_is_from": "the Materials Project"}], "energy_above_that_mixture_meV_per_atom": 36}, "notes_on_the_results": {"notes": ["Through its 8 O, Ba shares faces with 2 Sr, edges with 4 Ba and 8 Cu, and corners with 8 Sr. Through its 8 O, Sr shares faces with 2 Ba, edges with 4 Sr and 8 Cu, and corners with 8 Ba. Through its 4 O, Cu shares edges with 4 Ba and 4 Sr, and corners with 4 Cu (Cu–O–Cu 179°).", "Without a U, the gap in r²SCAN of a compound with moments on an open d shell can be several times too narrow."]}, "run_times": {"relaxation_and_ground_state": ["The learned potential PET-MAD, first guess at the structure, which DFT may not use (8 atoms): 12 s on 4 vCPUs (AMD EPYC).", "r²SCAN single point, 16 runs: from 6 s (8 atoms, 216 k-points, light settings) to 39 s (16 atoms, 108 k-points, spin-polarised, light settings) on 4 vCPUs (Intel Xeon), summing to 4.9 min.", "r²SCAN single point, 4 runs (16 atoms, spin-polarised): from 15 s (400 k-points) to 19 s (144 k-points, light settings) on 16 vCPUs (Intel Xeon), summing to 68 s.", "r²SCAN relaxation, 2 runs (8 atoms, 384 k-points, spin-polarised, 4 steps): 38 to 44 s each on 4 vCPUs (Intel Xeon).", "r²SCAN relaxation, 4 runs (spin-polarised, 4 steps): from 15 s (8 atoms, 384 k-points) to 20 s (16 atoms, 400 k-points) on 16 vCPUs, summing to 69 s.", "r²SCAN single point with band energies, 2 runs (16 atoms, 400 k-points, spin-polarised): 16 s (bands at 10 k-points) and 54 s (bands at 101 k-points) on 16 vCPUs.", "Together these used 81 vCPU-minutes."]}}